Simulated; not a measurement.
{"formula": "BaPt2Ge", "space_group": "Pmmn", "property": "relaxed structure and formation energy", "method": {"name": "r²SCAN", "program": "our DFT code", "known_error": "On alloys and other crystals with few anions or none in our tests, it missed measured formation enthalpies by 0.05 eV per atom and volumes by 1.5% on average. Its competing phases and elements may have used any of our builds. Put on one zero, their energies agreed within 0.13 meV per atom in nine of ten, but about one magnetic run in fifty ended in another state."}, "notes": ["A learned potential took the relaxation's first steps, and DFT finished it. No distortion of lower symmetry was looked for, except any that an order of spins or orbitals brings, so the crystal may be unstable against one.", "The values with spin–orbit coupling rest on a further run, with no atom moved. All the others leave it out. In our tests on six compounds, our DFT code and VASP differed by 0.01 eV per atom on average in the coupling's effect on the formation energy.", "The hull is built from a list of measured and predicted phases of these elements, in the same method. Most of those were relaxed by a learned potential and then loosely by DFT, which in a few left the potential's cell as it was.", "In our tests the cohesive energies of 22 transition metals missed by 0.4 eV per atom on average, and a compound carries its elements' errors in proportion.", "The states at the Fermi level are averaged over about 0.1 eV.", "The formation energy is relative to bcc Ba, fcc Pt and diamond Ge."], "caution": "Some of these results are doubtful; see the notes after them.", "structure": {"origin_choice": 2, "cell": {"a": 4.393, "b": 7.028, "c": 6.158}, "sites": [["Ba", "2a", 0.25, 0.25, 0.1264], ["Pt", "4e", 0.25, 0.0563, 0.6176], ["Ge", "2b", 0.25, 0.75, 0.391]], "relaxed_in": "r²SCAN", "before_relaxation": {"source": "a calculated one from the Alexandria database", "space_group": "Pmmn", "origin_choice": 2, "cell": {"a": 4.405, "b": 7.14, "c": 6.218}, "sites": [["Ba", "2a", 0.25, 0.25, 0.1263], ["Pt", "4e", 0.25, 0.0562, 0.6191], ["Ge", "2b", 0.25, 0.75, 0.3928]]}}, "values": {"formation_energy_eV_per_atom": -0.793, "energy_above_hull_meV_per_atom": 70, "cohesive_energy_eV_per_atom": 5.11, "band_gap_eV": 0.0, "states_at_fermi_level_per_eV_per_atom": 0.35, "unenhanced_sommerfeld_coefficient_mJ_per_K2_per_mol_of_atoms": 0.81, "density_g_per_cm3": 10.48, "volume_Å3_per_atom": 23.77, "magnetic_order": "none", "formation_energy_with_spin_orbit_eV_per_atom": -0.76, "band_gap_with_spin_orbit_eV": 0.0, "states_at_fermi_level_with_spin_orbit_per_eV_per_atom": 0.35, "dimensions_of_bonding": 3, "is_polar": false, "nearest_neighbours_Å": {"Pt–Ge": 2.57, "Ba–Pt": 3.32}, "neighbours": {"Ba": "8 Pt (2 at 3.32, 2 at 3.42 and 4 at 3.46 Å) and 6 Ge (2 at 3.70 and 4 at 3.87 Å)", "Pt": "3 Ge (1 at 2.57 and 2 at 2.58 Å), 3 Pt (1 at 2.72 and 2 at 2.75 Å) and 4 Ba (1 at 3.32, 1 at 3.42 and 2 at 3.46 Å)", "Ge": "6 Pt (2 at 2.57 and 4 at 2.58 Å) and 6 Ba (2 at 3.70 and 4 at 3.87 Å)"}, "lowest_mixture_of_other_formulas": [{"formula": "BaPt3Ge", "space_group": "P4mm", "share_of_atoms": 0.625, "formation_energy_eV_per_atom": -0.77, "structure_is_from": "our own calculations"}, {"formula": "BaPtGe", "space_group": "P2_13", "share_of_atoms": 0.375, "formation_energy_eV_per_atom": -1.021, "structure_is_from": "the Materials Project"}], "energy_above_that_mixture_meV_per_atom": 70}, "notes_on_the_results": {"notes": ["Another structure of this formula, one from OQMD in space group Pnma, lies 60 meV per atom below the crystal. That structure has a formation energy of −0.853 eV per atom and 23.0 Å³ per atom, and is listed with 16 atoms in its primitive cell. On its own mesh of k-points, that structure's gap is zero in r²SCAN.", "No lower state came from starting with parallel spins."]}, "run_times": {"relaxation_and_ground_state": ["The learned potential PET-MAD, first guess at the structure, which DFT may not use (8 atoms): 17 s on 4 vCPUs (AMD EPYC).", "Our DFT code, r²SCAN single point, 5 runs (8 atoms): from 17 s (200 k-points, light settings) to 38 s (480 k-points) on 4 vCPUs (Intel Xeon), summing to 2.4 min.", "Our DFT code, r²SCAN relaxation, 2 runs (8 atoms): 12 s (192 k-points, 6 steps) and 13 s (480 k-points, 3 steps) on 16 vCPUs (Intel Xeon).", "Our DFT code, r²SCAN single point with band energies (8 atoms, 240 k-points, bands at 212 k-points): 9 s on 16 vCPUs (Intel Xeon).", "Our DFT code, r²SCAN single point with density of states (8 atoms, 108 k-points, 864-point k-mesh for the density of states): 27 s on 4 vCPUs (Intel Xeon).", "Our DFT code, r²SCAN+SOC single point with density of states (8 atoms, 108 k-points, 864-point k-mesh for the density of states): 18 s on 16 vCPUs (AMD EPYC).", "Together these used 26 vCPU-minutes."]}}